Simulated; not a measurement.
{"formula": "PbLuCuSe3", "space_group": "Cmcm", "property": "spin–orbit splittings at the band edges", "method": {"name": "r²SCAN with spin–orbit coupling", "program": "dft", "known_error": "In our tests on 11 semiconductors with no atom heavier than tellurium, r²SCAN's split-off energies were typically 5% under the measured ones (in Carrier and Wei, arXiv:cond-mat/0403409), while its gaps are usually too narrow, and its spin splittings have had only one test against measurement (Sakano et al., arXiv:1205.3005)."}, "notes": ["The bands, and so the gap, were made self-consistent with spin–orbit coupling, with no atom moved.", "The crystal has an inversion, which with time reversal keeps every level twofold, so no band's spins are split.", "Coordinates of k are in the reciprocal axes of the conventional cell.", "The remaining notes are on the crystal's structure and ground state.", "r²SCAN puts Cu's and Ag's filled d levels too high, so such a compound's gap is typically 0.6 to 1.1 eV too narrow, and can close.", "With spin–orbit coupling a gap in r²SCAN is usually too narrow, so it needn't be nearer the real one than the gap without."], "structure": {"cell": {"a": 4.012, "b": 13.524, "c": 10.418}, "sites": [["Pb", "4c", 0, 0.2432, 0.25], ["Lu", "4a", 0, 0, 0], ["Cu", "4c", 0, 0.5311, 0.25], ["Se", "4c", 0, 0.922, 0.25], ["Se", "8f", 0, 0.362, 0.5622]], "relaxed_in": "r²SCAN", "starting_structure": "a calculated one from the Materials Project"}, "values": {"r²SCAN_gap_without_the_coupling_eV": 1.3, "r²SCAN_gap_with_the_coupling_eV": 0.95, "valence_top_at": "zone-boundary point k = (0, 1, 0)", "conduction_bottom_at": "zone-boundary point k = (0.5, 0.5, 0)", "valence_spin_splitting_meV": 0, "valence_spin_splitting_coefficient_α_eV_Å": 0, "conduction_spin_splitting_meV": 0, "conduction_spin_splitting_coefficient_α_eV_Å": 0}, "ground_state": {"method": "r²SCAN", "program": "dft", "energy_above_hull_meV_per_atom": 0, "magnetic_order": "none"}, "notes_on_the_results": {"notes": ["Without the coupling, neither edge is a threefold level that lies clear of the other bands, so no split-off energy is given."]}, "run_times": {"this_property": ["r²SCAN+SOC single point with band energies (12 atoms, 48 k-points, with a search for the band edges over many further k-points): 23 s on 16 vCPUs (AMD EPYC)."]}}